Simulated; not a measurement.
{"formula": "Au4In3Ga", "space_group": "P2/c", "property": "relaxed structure and formation energy", "method": {"name": "r²SCAN", "program": "dft", "known_error": "On alloys and other crystals with few anions or none in our tests, it missed measured formation enthalpies by 0.05 eV per atom and volumes by 1.5% on average. Its competing phases and elements may have used any of our builds. Put on one zero, their energies agreed within 0.13 meV per atom in nine of ten, but about one magnetic run in fifty ended in another state."}, "notes": ["DFT took every step of the relaxation. No distortion of lower symmetry was looked for, except any that an order of spins or orbitals brings, so the crystal may be unstable against one.", "The values with spin–orbit coupling rest on a further run, with no atom moved. All the others leave it out.", "The hull is built from a list of measured and predicted phases of these elements, in the same method. Most of those were relaxed by a learned potential and then loosely by DFT, which in a few left the potential's cell as it was.", "In our tests the cohesive energies of 22 transition metals missed by 0.4 eV per atom on average, and a compound carries its elements' errors in proportion.", "The states at the Fermi level are averaged over about 0.1 eV.", "A label such as Au1 counts that element's sites, in the structure's order.", "The formation energy is relative to fcc Au, tetragonal In and α-Ga.", "Our list of phases has no other structure of this formula, so none was compared."], "caution": "Some of these results are doubtful; see the notes after them.", "values": {"formation_energy_eV_per_atom": -0.216, "energy_above_hull_meV_per_atom": 49, "cohesive_energy_eV_per_atom": 3.18, "band_gap_eV": 0.0, "states_at_fermi_level_per_eV_per_atom": 0.31, "unenhanced_sommerfeld_coefficient_mJ_per_K2_per_mol_of_atoms": 0.74, "density_g_per_cm3": 11.92, "volume_Å3_per_atom": 20.94, "magnetic_order": "none", "formation_energy_with_spin_orbit_eV_per_atom": -0.216, "band_gap_with_spin_orbit_eV": 0.0, "states_at_fermi_level_with_spin_orbit_per_eV_per_atom": 0.32, "dimensions_of_bonding": 3, "is_polar": false, "nearest_neighbours_Å": {"Au–Ga": 2.66, "Au–In": 2.77}, "neighbours": {"Au1": "5 In at 2.77 to 2.90 Å, 2 Au at 2.81 and 3.12 Å and 1 Ga at 2.86 Å", "Au2": "2 Ga at 2.66 and 2.70 Å, 4 In (1 at 2.81, 1 at 2.83 and 2 at 2.97 Å) and 2 Au at 2.99 and 3.12 Å", "In1": "6 Au (2 at 2.83, 2 at 2.85 and 2 at 2.97 Å) and 3 In (2 at 3.36 and 1 at 3.49 Å)", "In2": "6 Au (2 at 2.77, 2 at 2.83 and 2 at 2.97 Å) and 1 In at 3.49 Å", "In3": "6 Au (2 at 2.81, 2 at 2.87 and 2 at 2.90 Å) [octahedron, angles 58 to 102°]", "Ga": "6 Au (2 at 2.66, 2 at 2.70 and 2 at 2.86 Å) and 2 Ga at 3.32 Å"}, "shortest_distances_of_other_pairs_Å": {"In–Ga": 3.42}, "lowest_mixture_of_other_formulas": [{"formula": "AuIn", "space_group": "Cmcm", "share_of_atoms": 0.75, "formation_energy_eV_per_atom": -0.28, "structure_is_from": "our own calculations"}, {"formula": "AuGa", "space_group": "Pnma", "share_of_atoms": 0.25, "formation_energy_eV_per_atom": -0.219, "structure_is_from": "the Materials Project"}], "energy_above_that_mixture_meV_per_atom": 49}, "structure": {"cell": {"a": 6.717, "b": 8.451, "c": 6.443, "beta": 113.68}, "sites": [["Au", "4g", 0.2963, 0.1578, 0.0657], ["Au", "4g", 0.2235, 0.3594, 0.4352], ["In", "2e", 0, 0.0559, 0.25], ["In", "2e", 0, 0.6434, 0.25], ["In", "2f", 0.5, 0.8578, 0.25], ["Ga", "2f", 0.5, 0.4531, 0.25]], "relaxed_in": "r²SCAN", "before_relaxation": {"source": "a calculated one from the Alexandria database", "space_group": "P2/c", "cell": {"a": 6.402, "b": 7.778, "c": 7.561, "beta": 107.5}, "sites": [["Au", "4g", 0.2592, 0.1404, 0.0081], ["Au", "4g", 0.2755, 0.3824, 0.4994], ["In", "2e", 0, 0.1234, 0.25], ["In", "2e", 0, 0.6188, 0.25], ["In", "2f", 0.5, 0.88, 0.25], ["Ga", "2f", 0.5, 0.3782, 0.25]]}}, "notes_on_the_results": {"notes": ["The crystal's relaxation moved far from the starting structure.", "Started from a learned potential's guess instead, DFT relaxes the crystal into another form, which isn't clearly lower.", "No lower state came from starting with parallel spins."]}, "run_times": {"relaxation_and_ground_state": ["The learned potential PET-MAD, first guess at the structure, which DFT may not use (16 atoms): 14 s on 4 vCPUs (AMD EPYC).", "r²SCAN single point, 2 runs (16 atoms, spin-polarised): 31 s (24 k-points) and 34 s (30 k-points) on 4 vCPUs (Intel Xeon).", "r²SCAN single point, 8 runs (16 atoms): from 11 s (120 k-points, light settings) to 33 s (280 k-points) on 16 vCPUs (Intel Xeon), summing to 3.1 min.", "r²SCAN relaxation, 10 runs (16 atoms): from 14 s (120 k-points, 8 steps) to 2.1 min (280 k-points, 9 steps) on 16 vCPUs, summing to 6.7 min.", "r²SCAN single point with band energies (16 atoms, 144 k-points, bands at 217 k-points): 20 s on 16 vCPUs (AMD EPYC).", "r²SCAN single point with density of states (16 atoms, 60 k-points, 480-point k-mesh for the density of states): 32 s on 16 vCPUs (Intel Xeon).", "r²SCAN+SOC single point with density of states (16 atoms, 60 k-points, 480-point k-mesh for the density of states): 70 s on 16 vCPUs (Intel Xeon).", "Together these used 3.2 vCPU-hours."]}}